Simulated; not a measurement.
{"formula": "La2Pt6Si", "space_group": "P-3m1", "property": "optical response and colour of a metal", "method": {"name": "r²SCAN", "program": "dft", "known_error": "In our tests on 21 metals, its reflectance near 633 nm missed the measured one by 4 percentage points in the median, but by 19 to 28 in copper, TiN and AuAl₂, and in an earlier test by 38 in VN."}, "notes": ["The spectrum is that of independent particles, without local fields or spin–orbit coupling. The free electrons' damping isn't calculated, but taken as 0.1 eV. The transitions between bands are smeared by 0.1 eV, and their lifetimes, which would smooth peaks and dips, are left out.", "A reflectance is a flat surface's at normal incidence, and the colour is that of its mirror reflection in daylight. They and ε are means over polarisations. The film is free-standing and has that mean ε, and the sunlight is AM1.5G. The sphere is far smaller than the wavelength, and a value for a range is a mean over photon energy.", "r²SCAN misplaces the f levels of La, so the transitions from or to them are unreliable.", "The lowest plasmon is taken as the first energy at which ε₁ rises through zero with an ε₂ under 2, or under 5 if that zero is sharp. The strongest peak of energy loss can lie far higher. Over 8 eV ε₁ often grazes zero, so the plasmon can be many eV wide, and another zero could have counted. Its energy hasn't been tested against measurement."], "structure": {"cell": {"a": 5.733, "c": 5.928}, "sites": [["La", "2d", "1/3", "2/3", 0.1714], ["Pt", "6i", 0.1695, 0.8305, 0.6981], ["Si", "1a", 0, 0, 0]], "relaxed_in": "r²SCAN", "starting_structure": "a calculated one from the Open Quantum Materials Database"}, "values": {"unscreened_plasma_energy_of_free_electrons_eV": 3.63, "least_unscreened_plasma_energy_over_polarisations_eV": 3.38, "polarisation_of_plasmon_and_onset": "along c", "lowest_plasmon_eV": 12.33, "interband_onset_eV": null, "reflectance_percent": {"450 nm": 51, "550 nm": 53, "633 nm": 53, "650 nm": 53}, "permittivity_at_633_nm": {"ε1": 5.6, "ε2": 25}, "interband_ε2": {"0.5 eV": 58, "0.75 eV": 40, "1 eV": 23, "1.25 eV": 19, "1.5 eV": 22, "2 eV": 24, "3 eV": 16, "5 eV": 9.7}, "colour_CIELAB": {"L*": 78, "a*": 1, "b*": 2, "C*": 2}, "sunlight_absorbed_by_an_opaque_piece_percent": 45, "daylight_through_a_10_nm_film_percent": 20, "width_of_hyperbolic_range_eV": 0.0, "absorption_of_a_small_sphere_in_water_um2_per_um3": {"400 to 700 nm": 13, "700 to 1350 nm": 5.0}, "mean_interband_ε2_from_800_to_2500_nm": 31}, "ground_state": {"method": "r²SCAN", "program": "dft", "energy_above_hull_meV_per_atom": 42, "magnetic_order": "none"}, "notes_on_the_results": {"notes": ["The free electrons' plasma energy is 3.63 eV (3.4 across c and 4.1 along c). The plasmon is given for light polarised along c, where the crystal conducts best. That polarisation's ε₁ first rises through zero at 1.83 eV, but with an ε₂ of 13 that is too damped to count as a plasmon. The lowest zero that is sharp, or has little loss, is the plasmon at 12.33 eV.", "Up to 8 eV, the mean ε₂ of the transitions between bands has a local peak of 25 at 1.8 eV. For light polarised along c, the ε₂ of the transitions between bands is already over 1 at 0.3 eV, the lowest energy that is looked at, so no onset is given. A clear window, in which it stays under 1 just above the plasmon, is looked for only where the plasmon lies under 5 eV.", "At 633 nm, by axis, ε is 7.4 + 30i across c and 2.1 + 14i along c. Depending on the polarisation, it reflects 57% across c and 46% along c, a contrast of 11 points.", "The absorption of a small sphere of it in water has no strong, clear peak between 0.5 and 5 eV, but rises to 53 μm² per μm³ by 5 eV. The sphere's plasmon needs ε₁ near −3.5 and a small ε₂.", "From 0.83 eV to 1.83 eV, ε₁ is negative for one polarisation and positive for another, and that is the widest of several such stretches. But to count as hyperbolic it has to be larger in size than ε₂ in both, and no such range is 0.05 eV wide. Within that stretch it comes nearest at 1.19 eV, where ε is 13 + 20i across c and −13 + 19i along c."]}, "run_times": {"this_property": ["r²SCAN single point with independent-particle optics (9 atoms, 486 k-points, 173 bands, k·p interpolation between the k-points): 2.5 min on 4 vCPUs (AMD EPYC)."]}}